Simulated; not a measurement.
{"step": "Al(iPr-amd)I* → Al(iPr-amd)* + I*", "abbreviations": {"iPr-amd": "N,N'-diisopropylacetamidinate, C8H17N2"}, "face": "Ni₂Al₃(10-11)", "about": "Part of a network of reactions for the thermal atomic layer deposition of Ni2Al3 on itself. The slab was cut from the crystal at rev-vdW-DF2's lattice (a = 4.023, c = 4.895 Å), and is 8.5 Å thick, with its lowest 56% of atoms held and Al outermost. In rev-vdW-DF2 it had the lowest surface energy of 27 endings of 9 low-index faces that aren't polar, each in its smallest cell, at chemical potentials midway between those of the film's equilibria with its two neighbouring solids. In rev-vdW-DF2's tests of this slab with Cl, CO and an adatom, a finer k-mesh than the energies' moved an energy of adsorption by up to 0.01 eV (0.9%), a wider cell (where the site was the same) by 0.01 eV (0.9%), and more held layers by 0.04 eV (2.9%), where the percentages are of those energies' mean size.", "method": "Plane-wave PAW DFT in our DFT code. rev-vdW-DF2 made the structures and vibrations, from starts that learned potentials proposed, and r²SCAN+rVV10, optB88-vdW and RPBE are single points on those structures. optB88-vdW is close kin to rev-vdW-DF2, so their agreement shows little, and RPBE has no dispersion, so it binds large fragments too weakly. A star marks what is adsorbed. Each fragment is alone in its cell on a clean face, where a film that grows is crowded and rough. Energies are electronic, with no zero-point energy unless they say so. The slab is Al96Ni48, with its lowest 80 atoms held, in a cell of 1.93 nm² by 27.5 Å, with a dipole correction. Its k-mesh is 2×2 shifted for structures and 3×3 for energies, which are extrapolated from a Gaussian smearing of 0.2 eV. Each energy had a search for lower electronic states. rev-vdW-DF2's also tested for a magnet, and the other methods have spin only where it found one. Wavenumbers are with the slab held still, so by the reduced mass the stretch of a bond to one of its atoms is too low, by up to about half where that atom is much the lighter. Reactants and products are each at their lowest found, and apart, from runs that aren't among those timed here. Atoms count as bonded within 1.22 times the sum of their covalent radii plus 0.1 Å, and hollows of different stacking aren't told apart.", "search": "The learned potential PET-MAD began 18 scans and 40 guesses with the bonds half made, and refined the lowest, which it also tried at 24 other places. Another learned potential climbed from 32 copies of the lowest tops. DFT tried 4 of the lowest paths, and a lower one may exist. Moves between sites and conformers are taken to be faster than the step. One calculator jumped between all these structures, which is the likely cause of any warning on its trajectory's energy.", "known_errors": ["Against 15 barriers of small molecules on Ru, Rh, Ir and NiAl, derived from measurements (three are those of functionals that match molecular beams, one of them RPBE), the mean absolute error was 0.41 eV (46% of the mean size) in rev-vdW-DF2, 0.50 (55%) in r²SCAN+rVV10, 0.35 (39%) in optB88-vdW and 0.16 (18%) in RPBE. On average rev-vdW-DF2 put the 7 from the gas 0.56 eV (77%) too low, the 5 splittings on the surface 0.29 eV (31%) too low and the 3 recombinations 0.28 eV (22%) too high. In rev-vdW-DF2, 29 differences between them of over 0.2 eV (0.87 on average) were 58% off, and 86% had the right sign. So rev-vdW-DF2 missed our pass mark (0.2 eV and 25%, with differences under 50% off and 85% right in sign). RPBE met it. Trends between faces are barely tested. No measured case had a halogen, a precursor or a large ligand, or was on Mo or a silicide.", "In all 26 whole reactions that were checked against tabulated enthalpies (of metal halides, carbonyls and RuO₄), all four methods put the way from the gaseous precursor to the film too far uphill, by a mean 1.6 to 1.9 eV a molecule (47% to 57% of the mean size). Their spread doesn't show this error, and how it's shared among the steps is unknown.", "A random 162 steps were searched again on PET-MAD alone, about three times as hard and from another seed. In rev-vdW-DF2 its top was over 0.1 eV lower (about 14% of a typical barrier) in 24, and that much higher in 11. Only 10 of the lower ones were converged saddles that lead to the products, and those were at most 0.5 eV lower.", "As a test of the program alone, VASP made r²SCAN+rVV10 single points on the same structures for 1099 steps of smaller fragments without spin. Its barriers differed from our DFT code's by a mean 0.004 eV (0.6% of their mean size), and by at most 0.03."], "outcome": "The top is a saddle that was converged on DFT's forces, with a negative curvature along its mode. DFT relaxations from its two sides gave the structures before and after it. Those could stop at 0.05 eV/Å, so either may be a shelf and no true minimum.", "top_above_the_reactants_eV": {"rev-vdW-DF2": 0.49, "r²SCAN+rVV10": 0.59, "optB88-vdW": 0.52, "RPBE": -0.31, "range": "0.90 eV, 188% of their mean size (0.10 eV without RPBE)"}, "reaction_energy_eV": {"rev-vdW-DF2": -0.02, "r²SCAN+rVV10": 0.07, "optB88-vdW": 0.02, "RPBE": -0.07, "range": "0.14 eV, of values near zero (0.09 eV without RPBE)", "signs": "differ, but only by RPBE's"}, "rates": {"about": "By transition-state theory, at kT/h over the highest in free energy of the top and the two sides, with no tunnelling, diffusion or count of equivalent paths. Where two fragments meet, a constant is per site, and is to be multiplied by both coverages. The adsorbate's atoms vibrate harmonically on a rigid slab, with imaginary modes and those under 50 cm⁻¹ raised to that, which understates the entropy of what is loosely bound.", "°C": [200, 300, 400], "forward": {"rev-vdW-DF2_zero_point_change_to_the_top_eV": 0.01, "rev-vdW-DF2_prefactor_over_the_top_at_300_°C_per_s": "2.7e+15", "log10_rate_constant_per_s": {"rev-vdW-DF2": [10.0, 11.0, 11.8], "r²SCAN+rVV10": [8.9, 10.1, 11.0], "optB88-vdW": [9.7, 10.8, 11.5], "RPBE": [13.0, 13.1, 13.1], "range": [4.1, 3.0, 2.1], "range_without_RPBE": [1.1, 0.9, 0.8]}}, "backward": {"rev-vdW-DF2_zero_point_change_to_the_top_eV": 0.03, "rev-vdW-DF2_prefactor_over_the_top_at_300_°C_per_s": "7.5e+14", "log10_rate_constant_per_s": {"rev-vdW-DF2": [9.0, 10.1, 10.8], "r²SCAN+rVV10": [8.9, 10.0, 10.7], "optB88-vdW": [9.1, 10.2, 10.9], "RPBE": [11.5, 11.7, 11.9], "range": [2.6, 1.7, 1.2], "range_without_RPBE": [0.2, 0.2, 0.2]}}}, "in_rev-vdW-DF2": {"apart": {"Al(iPr-amd)I*": "Al to 3 Al; C to 1 Al; N to 1 Al (×2)", "Al(iPr-amd)*": "Al to 3 Al; C to 1 Al; N to 1 Al (×2)", "I*": "I to 2 Al"}, "along_the_path": {"before": {"eV_against_the_top_on_the_structures_mesh": -0.1, "parting_Al1–I29_Å": 2.72, "bonded": "Al to 1 Al; I to 1 Al"}, "top": {"eV_against_the_top_on_the_structures_mesh": 0.0, "parting_Al1–I29_Å": 3.08, "bonded": "Al to 2 Al; I to 1 Al"}, "after": {"eV_against_the_top_on_the_structures_mesh": -0.36, "parting_Al1–I29_Å": 4.25, "bonded": "Al to 4 Al; I to 2 Al"}}, "at_the_top": {"bonds_to_the_slab_Å": {"Al1–Al(s)": [2.56, 2.74], "I29–Al(s)": [2.77]}, "own_bonds_Å": {"Al1–C6": 2.38, "C2–C6": 1.5, "Al1–N7": 1.95, "C6–N7": 1.34, "N7–C8": 1.46, "C8–C10": 1.53, "C8–C14": 1.53, "Al1–N18": 1.96, "C6–N18": 1.34, "N18–C19": 1.46, "C19–C21": 1.53, "C19–C25": 1.53, "Al1–I29": 3.08}, "bader_charge_e": -0.61, "bader_charges_e": {"Al1": 1.03, "C2": 0.02, "C6": 0.99, "N7": -1.37, "C8": 0.4, "C10": 0.01, "C14": 0.02, "N18": -1.36, "C19": 0.39, "C21": 0.01, "C25": 0.01, "I29": -0.72}, "work_function_eV": {"clean": 3.88, "with_it": 3.29}, "largest_move_of_a_slab_atom_Å": 0.31, "wavenumbers_cm-1": "66i 19 24 30 48 50 59 66 72 90 92 95 113 115 163 173 203 231 233 262 262 274 284 372 388 415 435 455 485 549 563 615 812 816 869 897 903 913 920 925 1009 1010 1061 1106 1113 1132 1153 1160 1236 1293 1299 1318 1334 1338 1341 1349 1361 1363 1410 1422 1423 1425 1426 1430 1437 1439 1447 1449 1473 1489 2880 2908 2908 2916 2926 2926 2961 2981 2985 2994 2994 3005 3006 3013 3014 3016 3063", "structure_Å": "Al1 0.00 0.00 2.25; C2 -0.46 1.16 5.92; H3 -1.33 1.82 6.02; H4 0.42 1.69 6.30; H5 -0.64 0.28 6.56; C6 -0.28 0.74 4.49; N7 -1.21 0.10 3.78; C8 -2.55 -0.24 4.25; H9 -2.58 -0.09 5.34; C10 -3.59 0.67 3.60; H11 -3.58 0.54 2.51; H12 -3.38 1.73 3.81; H13 -4.60 0.44 3.97; C14 -2.84 -1.72 3.96; H15 -2.11 -2.37 4.46; H16 -3.85 -1.98 4.31; H17 -2.79 -1.91 2.88; N18 0.82 0.93 3.76; C19 2.06 1.54 4.24; H20 2.21 1.25 5.30; C21 2.01 3.06 4.14; H22 2.94 3.51 4.51; H23 1.88 3.37 3.09; H24 1.17 3.47 4.72; C25 3.24 0.97 3.44; H26 4.19 1.39 3.80; H27 3.12 1.23 2.37; H28 3.28 -0.13 3.52; I29 1.13 -2.81 2.80; Al(s) -1.42 -0.78 0.04; Al(s) 1.28 -0.16 0.04; Al(s) 1.90 -3.03 0.16"}}, "notes": ["Whatever has over nine atoms other than H is in a wider cell than the rest. Each energy is taken against its own cell's clean slab.", "In RPBE the top lies below the reactants or the products, so the barrier is only the rise to the higher of those."], "run_times": ["a search for a fragment's poses with the learned potential PET-MAD (173 atoms): 1,687 s on 16 vCPUs (AMD EPYC).", "a search for a step's saddles with the learned potential PET-MAD (173 atoms): 1,744 s on 16 vCPUs (AMD EPYC).", "rev-vdW-DF2 search for a saddle and its ends in our DFT code, with the learned potential PET-MAD choosing the steps, 2 runs (173 atoms): 1,040 to 12,990 s each on 16 vCPUs (AMD EPYC, Intel Xeon).", "rev-vdW-DF2 relaxation of a slab in our DFT code (144 atoms): 128 s on 16 vCPUs (Intel Xeon).", "rev-vdW-DF2 single point on a slab in our DFT code, with a search for lower electronic states, 2 runs (144 atoms): 99 to 707 s each on 16 vCPUs (AMD EPYC, Intel Xeon).", "r²SCAN+rVV10 single point on a slab in our DFT code, with a search for lower electronic states, 2 runs (144 to 173 atoms): 380 to 541 s each on 16 vCPUs (Intel Xeon).", "optB88-vdW single point on a slab in our DFT code, with a search for lower electronic states, 2 runs (144 to 173 atoms): 102 to 114 s each on 16 vCPUs (AMD EPYC).", "RPBE single point on a slab in our DFT code, with a search for lower electronic states, 2 runs (144 to 173 atoms): 76 to 98 s each on 16 vCPUs (AMD EPYC).", "searches for saddles and their ends with a learned potential, and not DFT (173 atoms): 33 s on one shared H100.", "a run of our DFT code that needed more memory (173 atoms): 264 s on 16 vCPUs (AMD EPYC).", "rev-vdW-DF2 single point on a slab in our DFT code, with a search for lower electronic states (173 atoms): 265 s on 32 vCPUs (AMD EPYC).", "rev-vdW-DF2 force constants of an adsorbate by finite differences in our DFT code, 5 runs (173 atoms): 1,385 to 5,975 s each on 16 vCPUs (AMD EPYC, Intel Xeon)."]}